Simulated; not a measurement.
{"formula": "HgAl2Te3S", "space_group": "P1", "property": "spin–orbit splittings at the band edges", "method": {"name": "r²SCAN with spin–orbit coupling", "program": "dft", "known_error": "In our tests on 11 semiconductors with no atom heavier than tellurium, r²SCAN's split-off energies were typically 5% under the measured ones (in Carrier and Wei, arXiv:cond-mat/0403409), while its gaps are usually too narrow, and its spin splittings have had only one test against measurement (Sakano et al., arXiv:1205.3005)."}, "notes": ["The bands, and so the gap, were made self-consistent with spin–orbit coupling, with no atom moved.", "Coordinates of k are in the reciprocal axes of the conventional cell.", "The remaining notes are on the crystal's structure and ground state.", "The gap in r²SCAN+rVV10 is typically 20 to 30% too narrow, by our tests.", "With spin–orbit coupling a gap in r²SCAN+rVV10 is usually too narrow, so it needn't be nearer the real one than the gap without."], "structure": {"cell": {"a": 6.039, "b": 6.073, "c": 7.051, "alpha": 115.14, "beta": 113.33, "gamma": 91.8}, "sites": [["Hg", "1a", 0, 0, 0], ["Al", "1a", 0.2733, 0.729, 0.4911], ["Al", "1a", 0.4974, 0.4956, 0.029], ["Te", "1a", 0.1283, 0.5827, 0.733], ["Te", "1a", 0.6193, 0.1491, 0.7327], ["Te", "1a", 0.8824, 0.8821, 0.2996], ["S", "1a", 0.3891, 0.4085, 0.2664]], "relaxed_in": "r²SCAN+rVV10", "starting_structure": "a calculated one from the Open Quantum Materials Database"}, "values": {"r²SCAN_gap_without_the_coupling_eV": 1.59, "r²SCAN_gap_with_the_coupling_eV": 1.45, "valence_top_at": "near k = (0, 0.02, −0.02)", "conduction_bottom_at": "near k = (0.51, 0.49, −0.5)", "valence_spin_splitting_meV": 16, "valence_spin_splitting_coefficient_α_eV_Å": 0.54, "conduction_spin_splitting_meV": 7, "conduction_spin_splitting_coefficient_α_eV_Å": 0.3}, "ground_state": {"method": "r²SCAN+rVV10", "program": "dft", "energy_above_hull_meV_per_atom": 52, "magnetic_order": "none"}, "notes_on_the_results": {"notes": ["Without the coupling, neither edge is a threefold level that lies clear of the other bands, so no split-off energy is given.", "Spins at the valence edge: the band's two branches lie 16 meV apart. The edge lies 0.024 Å⁻¹ from Γ, where time reversal makes them meet, and 4.5 meV higher than the band there. Near Γ they part by 2αk, with a linear coefficient α of 0.54 eV Å roughly along [1 −3 −1] and next to nothing across it. The edge's offset is partly in a direction with less splitting, and parts the levels only as 0.015 Å⁻¹ would at the largest α. The spins keep mostly to one axis, roughly along [1 0 3]. Their component along it makes up 100% of their squared length, with each direction of k weighted by its splitting squared. Rashba's pattern makes up 48% of the spins' squared length, with the same weights.", "Spins at the conduction edge: the band's two branches lie 7.2 meV apart. The edge lies 0.012 Å⁻¹ from the zone-boundary point k = (0.5, 0.5, −0.5), where time reversal makes them meet, and 1.3 meV lower than the band there. Near that point they part by 2αk, with a linear coefficient α of 0.30 eV Å roughly along [0 2 1], 0.19 roughly along [3 1 2], and next to nothing at right angles to both. The spins circle round the point at right angles to k, in Rashba's pattern. Their component along any one axis makes up at most 72% of their squared length, with each direction of k weighted by its splitting squared. Rashba's pattern makes up 92% of the spins' squared length, with the same weights."]}, "run_times": {"this_property": ["r²SCAN single point, 2 runs (7 atoms): 15 s (4×4×4 k-mesh) and 37 s (180 k-points) on 4 vCPUs (Intel Xeon).", "r²SCAN single point with band energies (7 atoms, 4×4×4 k-mesh, bands at 197 k-points): 14 s on 16 vCPUs (Intel Xeon).", "r²SCAN single point with band energies, 2 runs (7 atoms, 4×4×4 k-mesh): 16 s (bands at 15 k-points) and 34 s (bands at 46 k-points) on 4 vCPUs (Intel Xeon).", "r²SCAN+SOC single point with band energies (7 atoms, 4×4×4 k-mesh, with a search for the band edges over many further k-points): 48 s on 16 vCPUs (Intel Xeon).", "Together these used 23 vCPU-minutes."]}}